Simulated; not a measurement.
{"formula": "Cs2C3HO3N3·2H2O", "space_group": "Imm2", "property": "orbital make-up of the electronic states", "method": {"name": "r²SCAN, with Löwdin's projections of the states", "program": "our DFT code", "known_error": "In our tests on 61 crystals, our DFT code and VASP agreed within 0.05 eV on a centre and 1 point on a share nine times in ten, but another choice of orbitals often changes a share by 10 to 60% of itself, and typically moves a centre by 0.1 eV, or by 0.3 for an early metal's d and 0.7 for a metal's p."}, "notes": ["Our DFT code projects the states on free atoms' orbitals, made orthogonal by Löwdin's method, and our own script averages over energy, so counts and shares are approximate.", "A shell's centre is the mean energy of the middle 80% of its filled states, over all its element's atoms, and its marks are the means around their 10% and 90% points. Its count includes its share of the bonds, so a formally empty shell has one too.", "What a shell has below the lowest energy that is counted, as in the 2s bands of N, O and F, is left out, so its count can be short.", "Energies are from the valence-band top, and states are counted down to −12 eV, or −17 for Cs 5p. A shell may have gaps between its marks, so its centre is a mean and needn't be a level. Weight in a distant band can pull a mark far out, and the centre too.", "The shares of the highest filled and the lowest empty state are means over any states that are degenerate with them. Those within 0.3 eV can differ, since a flatter band nearby can outweigh that state.", "The rest of the states lies in shells that aren't named, such as most elements' outer s, or in no orbital, as between the atoms. Most metals' empty p shells aren't projected on, so their neighbours' counts and shares take in part of that weight.", "The empty d shell of Cs isn't projected on, so the other atoms' shares take in part of that weight.", "These states are calculated without spin–orbit coupling, which would split Cs 5p.", "The remaining notes are on the crystal's structure and ground state.", "The gap in r²SCAN is typically 20 to 30% too narrow, by our tests."], "structure": {"cell": {"a": 4.054, "b": 17.995, "c": 6.668}, "sites": [["Cs", "4d", 0, 0.3537, 0], ["C", "2a", 0, 0, 0.2811], ["C", "4d", 0, 0.0669, 0.9854], ["O", "2a", 0, 0, 0.4706], ["O", "4d", 0, 0.1258, 0.8815], ["O", "4d", 0, 0.2836, 0.531], ["N", "2a", 0, 0, 0.885], ["N", "4d", 0, 0.0671, 0.185], ["H", "2a", 0, 0, 0.7316], ["H", "8e", 0.189, 0.3138, 0.4902]], "relaxed_in": "r²SCAN", "starting_structure": "a calculated one from the Open Quantum Materials Database"}, "values": {"filled_shells": {"Cs 5p": {"electrons_per_atom": 6.0, "centre_eV": -6.09, "lower_mark_eV": -6.6, "upper_mark_eV": -5.3}, "C 2p": {"electrons_per_atom": 1.8, "centre_eV": -5.97, "lower_mark_eV": -9.7, "upper_mark_eV": -3.2}, "O 2p": {"electrons_per_atom": 4.9, "centre_eV": -2.79, "lower_mark_eV": -6.8, "upper_mark_eV": -0.3}, "N 2p": {"electrons_per_atom": 3.9, "centre_eV": -3.65, "lower_mark_eV": -9.8, "upper_mark_eV": -0.1}, "H 1s": {"electrons_per_atom": 0.4, "centre_eV": -6.83, "lower_mark_eV": -8.4, "upper_mark_eV": -3.8}}, "shares_within_0.3_eV_of_the_valence_band_top_percent": {"N 2p": 49, "O 2p": 43, "C 2p": 2, "the rest": 5}, "shares_within_0.3_eV_of_the_conduction_band_bottom_percent": {"C 2p": 54, "O 2p": 21, "N 2p": 13, "the rest": 12}, "shares_of_the_highest_filled_state_percent": {"O 2p": 65, "N 2p": 30, "C 2p": 1, "the rest": 4}, "shares_of_the_lowest_empty_state_percent": {"C 2p": 53, "O 2p": 20, "N 2p": 12, "the rest": 15}}, "ground_state": {"method": "r²SCAN", "program": "our DFT code", "energy_above_hull_meV_per_atom": 3, "magnetic_order": "none"}, "notes_on_the_results": {"notes": ["The highest energy at which Cs 5p holds most of the states is −5.55 eV, with no empty range between that and the next filled states."]}, "run_times": {"this_property": ["Our DFT code, r²SCAN single point with density of states (18 atoms, 7×7×7 k-mesh, 14×14×14 k-mesh for the density of states): 2.3 min on 16 vCPUs (Intel Xeon)."]}}